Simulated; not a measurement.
{"what": "Decomposition of O3 in the gas", "formula": "O3", "about": "The first step by which one uncharged molecule falls into two, in the gas, which competes with atomic layer deposition. Routes of several steps, chains of radicals, reactions between molecules and those on surfaces weren't searched, and any of them can be far faster. The molecule is a precursor, a co-reactant or a possible by-product of a cycle that deposits a conductor, and may never have been made. Formulas show which atoms are joined, and no multiple bonds.", "method": {"program": "The DFT code, in Gaussian basis sets, with all electrons and scalar relativity (X2C), but for the values that are marked as in plane waves.", "search": "The learned potential OrbMol-v2 searched each species' shapes, conformers and spins. It also ranked the breaking of every bond outside a ring, and the usual eliminations, in which an atom or group moves through a ring of up to six to another that then leaves. It sought the saddles of up to six with low products. DFT followed the loss of each ligand from a metal, and what the potential found likeliest of the rest. Retro-ene steps, those that break two bonds of a ring, and most within one alkyl group weren't searched.", "structures": "The lowest few forms of each low spin, and the saddles, were relaxed in PBE0-D3(BJ), which also gave the harmonic vibrations. That used x2c-TZVPPall on C and H, and the energies' basis on other atoms.", "energies": "Single points on those structures, each with a search for lower electronic states, in x2c-TZVPPall (quadruple zeta from K on) with added diffuse functions, and with no counterpoise correction. Open shells are unrestricted, and so is a singlet where that lowers it. Each species has the spin that is lowest in ωB97M-V, which is the main method, and a saddle has the molecule's. ωB97M(2) is a double hybrid, which can fail badly for a partly filled d shell.", "CCSD(T)": "On restricted Hartree–Fock orbitals, in x2c-TZVPPall, plus MP2's change on going to x2c-QZVPPall with added diffuse functions. Hf to Hg instead have cc-pwCVTZ-PP and cc-pwCVQZ-PP, with core potentials. The valence is correlated, with any shells just under it. It isn't extrapolated to a complete basis.", "plane_waves": "Four functionals that are used on metals' surfaces are shown for comparison, and enter no rate. They are PAW single points on the same structures and spins, with 10 Å or more between periodic images, and cutoffs centred on 510 or 570 eV. RPBE has no dispersion, and optB88-vdW is close kin to rev-vdW-DF2, so their agreement shows little.", "thermal_terms": "An ideal gas of rigid rotors with unscaled harmonic vibrations, in one conformer. The entropy of modes under about 100 cm⁻¹ is damped by Grimme's formula. All the methods share these terms, and the spin–orbit shift.", "charges_and_bond_orders": "Intrinsic charges come from the DFT code's own form of intrinsic atomic orbitals, and bond orders are Wiberg–Mayer indices in similar orbitals.", "rates": "A channel with a saddle has transition-state theory's rate, with no tunnelling. One without is a rough ceiling, as no path was calculated: the equilibrium constant, times the rate at which its products would rejoin at every collision of hard spheres 5 Å across. That ceiling and kT/h cap every channel. A barrier to rejoining, a change of spin or the need to line up can make the real rate lower by powers of ten. Each is then slowed to 100 Pa of N2 by Lindemann and Hinshelwood's formula, with strong collisions and harmonic states. They're forward rates alone, and an error of 10 kJ/mol changes one 8-fold at 300 °C. The shared entropies' error can be tenfold too, and isn't in the spread."}, "check_against_measurements": "On 36 measured main-group bond enthalpies (nearly all to H, halogens or alkyls, and none of them to Ga or In), ωB97M-V is off by a mean of 10 kJ/mol (3.1%), and passes the marks that were set beforehand. Those had too few cases like this molecule's fastest channel to check it. Against 5 measured rates of silanes' and aluminium alkyls' eliminations at high pressure, the rates were off by a mean factor of 18.1 in ωB97M-V, 19.8 in PBE0-D3(BJ) and 86.0 in r²SCAN-D4. As free-energy barriers, in ωB97M-V, 8 differences between them of over 0.2 eV (0.68 on average) were 29% off, and 100% had the right sign. So ωB97M-V missed our pass mark (tenfold, with differences under 50% off and 85% right in sign). No transition metal's rate was checked, nor the slowing at low pressure.", "searched": {"starts_of_the_molecule": 14, "channels_ranked_by_the_learned_potential": 1, "saddles_sought": 0, "saddles_that_it_found": 0}, "doubts": ["Some of these results are doubtful; see the notes after them."], "channels": [{"reaction": "O3 → O2 + O", "how": "a covalent bond breaks", "products_less_the_molecule": {"enthalpy_at_298_K_kJ_per_mol": {"ωB97M-V": 71.4, "PBE0-D3(BJ)": 71.8, "r²SCAN-D4": 90.7, "ωB97M(2)": 73.6, "CCSD(T)": 92.4}, "agreement": "They agree on its sign, and span 21 kJ/mol, or 29% of ωB97M-V's.", "the_same_in_plane_waves": {"rev-vdW-DF2": 168.6, "r²SCAN+rVV10": 95.3, "optB88-vdW": 153.5, "RPBE": 134.7}, "spin–orbit_shift_within_those_kJ_per_mol (only degenerate radicals' and atoms' first-order lowering)": -0.9, "PBE0-D3(BJ)_entropy_at_298_K_and_1_bar_J_per_mol_K": 128}, "ceiling_on_the_forward_rate_at_300_°C": {"log10_per_s_in_100_Pa_of_N2": {"ωB97M-V": 1.8, "PBE0-D3(BJ)": 1.8, "r²SCAN-D4": 0.2, "ωB97M(2)": 1.6, "CCSD(T)": 0.1}, "in_ωB97M-V": {"at_high_pressure": {"log10_per_s": 10.3, "Arrhenius_energy_kJ_per_mol": 71, "log10_of_the_prefactor_per_s": 16.7}, "log10_of_the_share_of_10_Pa_of_this_reactant_that_this_step_alone_would_split_at_equilibrium": 0.0}}}], "these_channels_together": {"conditions": "10 Pa of the vapour in 100 Pa of N2. In ωB97M-V at 300 °C the fastest is O3 → O2 + O, which has only a ceiling. It's for single molecules, with no oligomer counted.", "fastest_of_them_at_300_°C": "the same in every method", "log10_of_the_ceiling_on_the_forward_rate_per_s": {"100 °C": {"ωB97M-V": -1.4, "PBE0-D3(BJ)": -1.5, "r²SCAN-D4": -4.0, "ωB97M(2)": -1.8, "CCSD(T)": -4.2}, "200 °C": {"ωB97M-V": 0.5, "PBE0-D3(BJ)": 0.5, "r²SCAN-D4": -1.4, "ωB97M(2)": 0.3, "CCSD(T)": -1.6}, "300 °C": {"ωB97M-V": 1.8, "PBE0-D3(BJ)": 1.8, "r²SCAN-D4": 0.2, "ωB97M(2)": 1.6, "CCSD(T)": 0.1}, "400 °C": {"ωB97M-V": 2.7, "PBE0-D3(BJ)": 2.7, "r²SCAN-D4": 1.4, "ωB97M(2)": 2.5, "CCSD(T)": 1.3}}, "spread_across_methods_in_powers_of_ten": {"100 °C": 2.7, "200 °C": 2.1, "300 °C": 1.7, "400 °C": 1.4}, "°C_at_which_the_ceiling_on_the_forward_rate_reaches_0.01_per_s": {"ωB97M-V": 80, "PBE0-D3(BJ)": 80, "r²SCAN-D4": 175, "ωB97M(2)": 90, "CCSD(T)": 180}, "°C_at_which_O3 → O2 + O_alone_would_split_1%_of_10_Pa_of_its_reactant_at_equilibrium": {"ωB97M-V": "under 25", "PBE0-D3(BJ)": "under 25", "r²SCAN-D4": 50, "ωB97M(2)": "under 25", "CCSD(T)": 55}}, "species": [{"species": "O3", "spin_in_ωB97M-V": "broken-symmetry singlet", "in_PBE0-D3(BJ)": {"bond_lengths_Å": {"O–O": [1.26]}, "dipole_moment_D": 0.54, "highest_filled_level_eV": -9.73, "orbital_gap_eV": 5.27, "zero_point_energy_kJ_per_mol": 17.8, "entropy_at_298_K_J_per_mol_K": 238, "atoms_Å": "O 0.000 0.000 0.000; O 1.226 -0.290 -0.064; O 1.509 -1.432 -0.519"}}, {"species": "O", "spin_in_ωB97M-V": "triplet", "other_low_spins'_electronic_energies_over_it_kJ_per_mol": {"broken-symmetry singlet": {"ωB97M-V": 85.8, "PBE0-D3(BJ)": 72.3, "r²SCAN-D4": 61.5, "ωB97M(2)": 87.5}}}, {"species": "O2", "spin_in_ωB97M-V": "triplet", "in_PBE0-D3(BJ)": {"bond_lengths_Å": {"O–O": [1.19]}, "atoms_Å": "O 0.000 0.000 0.000; O -1.180 0.009 -0.171"}}], "relaxed_again_in_plane_waves": {"method": "From the same search, relaxed in rev-vdW-DF2 with the spin held, and with vibrations by finite differences. Its entropy is harmonic, at 1 bar, with softer modes raised to 50 cm⁻¹.", "species": [{"species": "O3", "in_rev-vdW-DF2": {"spin": "singlet", "entropy_at_298_K_J_per_mol_K": 239, "wavenumbers_cm⁻¹_(imaginary_as_negative)": "712 1058 1181"}}]}, "notes_on_the_results": {"doubts": ["In ωB97M-V, O3 is a mixture of spins (⟨S²⟩ is 0.39, against 0.00 for a pure singlet), and its energy isn't corrected for that.", "The DFT code warned of O3 in CCSD(T) (failed full ci check), so that method's value is less sure.", "The DFT code warned of O2 in CCSD(T) (reference not lowest), so that method's value is less sure."]}, "run_times": ["search over shapes, conformers and spins, with the learned potential OrbMol-v2, 2 runs (2 to 3 atoms): 12 to 13 s each on 4 vCPUs (AMD EPYC).", "rev-vdW-DF2 relaxations and vibrations in plane waves, in the DFT code (3 atoms): 155 s on 8 vCPUs (AMD EPYC).", "single points in four functionals in plane waves, in the DFT code, 6 runs (1 to 3 atoms): 53 to 160 s each on 8 vCPUs (AMD EPYC, Intel Xeon).", "PBE0-D3(BJ) relaxations and vibrations, in the DFT code, 3 runs (1 to 3 atoms): 7 to 38 s each on 4 vCPUs (AMD EPYC).", "single points in four functionals, with PBE0's charges and bond orders, in the DFT code, 4 runs (1 to 3 atoms): 4 to 12 s each on 4 vCPUs (AMD EPYC).", "survey of the ways to fall apart, with the learned potential OrbMol-v2 (3 atoms): 12 s on 4 vCPUs (AMD EPYC).", "CCSD(T) in a triple-zeta basis, and MP2 in a quadruple-zeta one, in the DFT code, 4 runs (1 to 3 atoms): 3 to 12 s each on 4 vCPUs (AMD EPYC, Intel Xeon)."]}